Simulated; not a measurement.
{"formula": "Rb2Ag2ThSe4", "space_group": "C2/m", "property": "refractive index and optical absorption", "method": {"name": "r²SCAN+rVV10 by independent particles, moved to HSE06's gap, without excitons, local fields, phonons or spin–orbit coupling", "program": "dft", "known_error": "In our tests on 54 crystals with direct gaps over 1.2 eV, it missed the refractive index measured below the gap by 3% on average, while Abbe numbers were about a quarter too high, and absorption near the edge was often only half the measured."}, "notes": ["The onsets share the error of HSE06's gap. In our tests on 80 compounds of Cu or Ag, HSE06 missed the measured gap by 0.35 eV on average, and was usually too narrow.", "The remaining notes are on the crystal's structure and ground state.", "r²SCAN+rVV10 puts Cu's and Ag's filled d levels too high, so such a compound's gap is typically 0.6 to 1.1 eV too narrow, and can close."], "caution": "Some of these results are doubtful; see the notes after them.", "values": {"refractive_index_at_long_wavelengths": 2.41, "electronic_permittivity": 5.82, "refractive_index_at_589_nm": 2.63, "refractive_index_at_589_nm_by_polarisation": {"perpendicular to the ab plane": 2.49, "along b": 2.68, "along a": 2.71}, "birefringence_at_long_wavelengths": 0.141, "birefringence_at_589_nm": 0.221, "abbe_number": null, "onset_of_direct_absorption_at_1_per_μm_eV": 2.43, "onset_above_band_gap_eV": 0.51, "onset_of_direct_absorption_at_10_per_μm_eV": 3.29, "direct_absorption_at_589_nm_per_μm": 0.059, "efficiency_of_an_ideal_solar_cell_0.5_μm_thick_by_direct_absorption_percent": 11.9}, "structure": {"cell": {"a": 15.589, "b": 4.306, "c": 8.142, "beta": 109.79}, "sites": [["Rb", "4i", 0.1356, 0, 0.5705], ["Ag", "4i", 0.3167, 0, 0.0127], ["Th", "2a", 0, 0, 0], ["Se", "4i", 0.1954, 0, 0.195], ["Se", "4i", 0.4869, 0, 0.238]], "relaxed_in": "r²SCAN+rVV10", "starting_structure": "a calculated one from the Alexandria database"}, "ground_state": {"method": "r²SCAN+rVV10", "program": "dft", "energy_above_hull_meV_per_atom": 0, "magnetic_order": "none"}, "notes_on_the_results": {"notes": ["Every transition is moved up by 0.38 eV, which makes the least direct gap 1.91 eV, as in HSE06. That is also its band gap.", "The transition across r²SCAN+rVV10's least direct gap, at Γ, is weak: its Kane energy 2|p|²/m is 0.06 eV, as a mean over polarisations. The first transition at that point whose mean Kane energy is 1 eV or more lies 0.36 eV higher.", "Direct absorption that is under 1 per μm, but can still matter in a thick piece, begins at the least direct gap of 1.91 eV.", "Some polarisation reaches 1 per μm at 2.29 eV, and at 2.81 eV all of them do, a spread of 0.52 eV. The first polarisation lies along b and the last at 32° from c, 90° apart.", "Up to 9 eV, the mean ε₂, smoothed by 0.1 eV, has peaks of 8.7 at 4.1 eV and 6.5 at 6.7 eV.", "Light of 589 nm lies above the direct gap, so the index there is the real part of a complex one, which we haven't tested and which can change fast with the wavelength. The mean index rises by 0.2113 from 656 to 486 nm, for an Abbe number of 7.7, which doesn't count, since the crystal absorbs at or near those wavelengths.", "Sunlight (AM1.5G) offers 16.6 mA/cm² above the band gap of 1.91 eV, of which a film 500 nm thick on a mirror, with no reflection at its front, absorbs 8.1. With only the radiative loss of a perfect absorber with that gap, a film's efficiency would be 11.9%."]}, "run_times": {"this_property": ["HSE06 single point with band energies (9 atoms, 36 k-points, bands at 2 k-points): 15 s on 16 vCPUs (AMD EPYC).", "r²SCAN+rVV10 single point with independent-particle optics (9 atoms, 80 k-points, 124 bands, k·p interpolation between the k-points): 78 s on 4 vCPUs (Intel Xeon).", "r²SCAN+rVV10 single point with independent-particle optics (9 atoms, 80 k-points, 1 k-point for the optics, 30 empty bands): 42 s on 4 vCPUs (Intel Xeon).", "Together these used 12 vCPU-minutes."]}}